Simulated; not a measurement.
{"material": "amorphous Ti₆₀Zr₄₀ oxide", "nominal_atomic_percent": {"O": 66.67, "Ti": 20.0, "Zr": 13.33}, "how_its_cells_were_made": "The learned potential PET-MAD-S 1.6 cooled 6 melts of about 100 atoms (starting temperature 3300 to 3900 K) at 73 to 85 K/ps, with its pressure corrected to DFT's, to 45% of their starting temperature, and then to 300 K in a few ps. VASP, in r²SCAN+rVV10 without spin, then relaxed each glass's atoms and volume at 0 K. Springs kept the hot anions from pairing. So fast a quench leaves more disorder than a real glass has, and the composition may really crystallise or unmix.", "cell": "Number 1 of 6. One cell's values scatter about the glass's.", "atoms_in_the_cell": {"O": 66, "Ti": 20, "Zr": 13}, "structure": {"method": "A learned potential's quench, last relaxed in r²SCAN+rVV10 by our DFT code.", "cubic_cell_side_angstrom": 10.488, "positions_angstrom": {"O": [[6.22, 9.92, 8.15], [2.84, 7.46, 5.27], [9.29, 1.76, 0.1], [7.58, 10.26, 1.96], [5.89, 4.4, 9.07], [6.89, 2.62, 1.6], [4.87, 4.36, 6.68], [1.87, 6.23, 7.25], [2.57, 7.76, 9.12], [6.01, 2.37, 5.05], [3.98, 9.4, 6.73], [7.73, 4.27, 4.12], [3.41, 5.51, 10.16], [6.71, 5.89, 5.97], [2.32, 4.24, 5.58], [9.05, 10.12, 4.25], [6.24, 0.01, 5.52], [2.49, 3.94, 8.36], [8.07, 5.32, 8.0], [0.25, 0.49, 8.87], [1.8, 9.43, 0.38], [7.13, 7.56, 8.04], [5.69, 10.16, 0.05], [7.94, 8.39, 5.72], [5.44, 10.13, 3.21], [7.57, 3.3, 6.61], [2.01, 7.85, 2.85], [9.9, 8.96, 0.34], [5.8, 5.14, 1.18], [3.64, 10.4, 1.61], [9.75, 7.22, 2.24], [4.68, 4.66, 3.95], [5.46, 7.78, 10.11], [1.15, 6.68, 0.62], [0.35, 10.26, 2.24], [5.45, 8.09, 4.68], [3.6, 10.48, 9.12], [9.6, 4.55, 1.92], [3.18, 10.28, 4.56], [8.5, 0.68, 6.74], [4.72, 7.05, 7.47], [1.84, 1.85, 0.19], [4.93, 1.75, 7.38], [10.12, 2.84, 4.95], [10.48, 7.84, 5.67], [6.97, 7.54, 2.65], [3.38, 2.07, 5.27], [4.51, 2.0, 2.99], [9.56, 2.75, 8.26], [4.27, 7.5, 1.8], [7.15, 1.84, 8.64], [8.14, 10.19, 9.86], [9.43, 9.03, 7.79], [1.72, 1.86, 2.96], [10.36, 6.89, 8.84], [0.56, 4.54, 9.81], [2.15, 1.69, 7.41], [1.65, 9.24, 7.32], [9.2, 1.69, 2.48], [8.36, 4.27, 10.33], [0.7, 0.17, 5.55], [9.9, 5.46, 5.93], [1.83, 5.23, 3.36], [3.4, 4.06, 1.65], [4.83, 2.21, 10.43], [7.8, 7.16, 0.13]], "Ti": [[6.76, 1.54, 6.63], [1.79, 5.72, 9.09], [8.62, 3.09, 1.39], [6.99, 8.74, 9.53], [6.05, 4.34, 5.0], [6.22, 6.89, 1.18], [2.42, 0.15, 6.38], [3.33, 3.27, 6.81], [4.78, 1.01, 4.51], [8.88, 3.99, 5.44], [0.53, 8.32, 1.8], [4.71, 4.14, 0.13], [3.02, 7.84, 7.18], [9.12, 0.15, 1.07], [1.97, 0.65, 1.46], [7.9, 3.64, 8.7], [5.98, 5.65, 7.63], [8.93, 0.82, 8.54], [5.12, 0.92, 9.02], [9.69, 9.47, 5.9]], "Zr": [[1.33, 6.08, 5.21], [10.48, 1.2, 3.9], [3.82, 9.04, 0.0], [7.22, 9.14, 3.79], [2.75, 6.03, 1.7], [5.97, 8.6, 6.58], [5.73, 1.03, 1.61], [0.99, 2.54, 9.02], [0.64, 8.87, 9.15], [3.8, 8.58, 3.68], [3.01, 3.45, 3.62], [9.58, 5.92, 0.51], [9.02, 6.97, 7.18]]}}, "density": {"method": "The volume that VASP's r²SCAN+rVV10 gave after the learned potential's quench.", "known_error": "It was 4% from the measured density (root mean square) in 45 oxide glasses and dense films.", "g_per_cm3": 4.6}, "thermal_conductivity": {"method": "Calculated by the harmonic theory of Allen and Feldman, in r²SCAN+rVV10 without spin, by our plane-wave PAW DFT code. That relaxed the cell's atoms again at its volume, to 0.003 eV/Å, and found its force constants by perturbation theory, at 500 eV and Γ. They were interpolated to 4×4×4 wavevectors, with the long-ranged forces of the Born charges. A mode's diffusivity sums its couplings to the others by the heat flux, and we gave that sum's delta function a Gaussian's standard deviation of 1.2 meV, which is four spacings of the lower half of the modes. The modes have Bose–Einstein statistics, and the structure is frozen at every temperature. Anharmonicity, the long free paths of sound waves, any electrons' heat and a film's interfaces are left out.", "known_error": "It usually reads low, and it failed its check on films. For about 55 bulk oxide glasses at room temperature, it gave a median 0.8 of the measured value, and 0.65 to 1.1 for eight in ten. About a quarter of those were measured as diffusivities, which we multiplied by our own heat capacities. For 19 oxide and nitride films the median was 0.8 too, but that range was 0.5 to 1.6, and it predicted the changes between one laboratory's films no better than assuming none. In–Zn and In–Ga–Zn oxides read 0.45 to 0.75, and no oxide of Hf or Zr could be checked. Other temperatures are nearly unchecked, and the cold values can be much lower still, as Si₃N₄'s was at 100 K.", "at_300_k_w_per_m_k": 1.09, "along_x_y_and_z_at_300_k_w_per_m_k": [1.09, 1.12, 1.05], "by_temperature_w_per_m_k": {"100 K": 0.478, "150 K": 0.71, "200 K": 0.881, "250 K": 1.0, "300 K": 1.09, "400 K": 1.2, "500 K": 1.26, "600 K": 1.29}}, "dielectric_response": {"method": "Perturbation theory in r²SCAN+rVV10 by our DFT code, on a shifted 2×2×2 mesh, with the ions' part from the harmonic modes at Γ. One soft mode can dominate that part in a cell.", "known_error": "These weren't themselves checked against measurements. In 356 oxide cells both constants were a median 2% above those of a method in VASP, whose static constant erred by about 25% against measured oxides. That one was 1.6 to 1.8 times too high for five of nine films with much La or Zr, and only 0.4 to 0.6 of the four highest measured constants, those of Nb₂O₅, SrTa₂O₆, LaLuO₃ and a bismuth borate.", "electronic_dielectric_constant": 5.22, "static_dielectric_constant": 27.1, "mean_born_charges_e": {"O": -2.58, "Ti": 4.95, "Zr": 5.49}}, "run_times": ["r²SCAN+rVV10 relaxation, perturbation theory with a field and Allen–Feldman sums in our DFT code (99 atoms): 522 s on 16 vCPUs (AMD EPYC)."]}